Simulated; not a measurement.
{"formula": "Pt2NiGe", "space_group": "I4/mcm", "property": "phonon-limited electrical resistivity", "method": {"name": "An attempt at harmonic phonons and their coupling to each spin's electrons by linear response in PBEsol, without spin–orbit coupling", "program": "dft", "known_error": "It leaves out magnons and disorder of the spins, and in our tests it gave 0.24 to 0.79 times the measured resistivities of seven magnets that are ordered at 300 K, and Fe's current a polarisation of 21%, against 77% measured in a film (arXiv:2412.20531)."}, "notes": ["It's in PBEsol since we don't run r²SCAN's linear response on magnets."], "caution": "The crystal's structure or ground state is in some doubt; see the notes after the results.", "values": {"resistivity_300K_microohm_cm": null}, "structure": {"cell": {"a": 5.477, "c": 7.443}, "sites": [["Pt", "8h", 0.2238, 0.7238, 0], ["Ni", "4a", 0, 0, 0.25], ["Ge", "4b", 0, 0.5, 0.25]], "relaxed_in": "r²SCAN", "starting_structure": "a calculated one from the Open Quantum Materials Database"}, "ground_state": {"method": "r²SCAN", "program": "dft", "energy_above_hull_meV_per_atom": 54, "magnetic_order": "antiferromagnetic"}, "notes_on_the_results": {"notes": ["No value is given. PBEsol loses its moments, so the response would be of another state than the ground state's. Either state may be the real one.", "The remaining notes are on the crystal's structure and ground state.", "Another structure of this formula, one from the Materials Project in space group Fmmm, lies 38 meV per atom below the crystal.", "Only some starts reach its moments, and DFT often gives such a metal moments that the real one lacks, so this one's may not be real."]}, "run_times": {"this_property": ["PBEsol single point, 3 runs (8 atoms): from 5 s (75 k-points, spin-polarised) to 19 s (9×9×9 k-mesh, spin-polarised) on 4 vCPUs (AMD EPYC), summing to 33 s.", "PBEsol relaxation (8 atoms, 7×7×7 k-mesh, 6 steps): 11 s on 4 vCPUs (AMD EPYC).", "Together these used 2.9 vCPU-minutes."]}}